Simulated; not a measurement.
{"formula": "NaTl4I5", "space_group": "Immm", "property": "orbital make-up of the electronic states", "method": {"name": "r²SCAN+rVV10, with Löwdin's projections of the states", "program": "our DFT code", "known_error": "In our tests on 61 crystals, our DFT code and VASP agreed within 0.05 eV on a centre and 1 point on a share nine times in ten, but another choice of orbitals often changes a share by 10 to 60% of itself, and typically moves a centre by 0.1 eV, or by 0.3 for an early metal's d and 0.7 for a metal's p."}, "notes": ["Our DFT code projects the states on free atoms' orbitals, made orthogonal by Löwdin's method, and our own script averages over energy, so counts and shares are approximate.", "A shell's centre is the mean energy of the middle 80% of its filled states, over all its element's atoms, and its marks are the means around their 10% and 90% points. Its count includes its share of the bonds, so a formally empty shell has one too.", "Energies are from the valence-band top, and states are counted down to −17 eV. A shell may have gaps between its marks, so its centre is a mean and needn't be a level. Weight in a distant band can pull a mark far out, and the centre too.", "The shares of the highest filled and the lowest empty state are means over any states that are degenerate with them. Those within 0.3 eV can differ, since a flatter band nearby can outweigh that state.", "The rest of the states lies in shells that aren't named, such as most elements' outer s, or in no orbital, as between the atoms. Most metals' empty p shells aren't projected on, so their neighbours' counts and shares take in part of that weight.", "These states are calculated without spin–orbit coupling, which would split I 5p and Tl 6p.", "The remaining notes are on the crystal's structure and ground state.", "Without spin–orbit coupling, the gap in r²SCAN+rVV10 of a halide of Tl or Pb is typically about 10% too narrow.", "With spin–orbit coupling a gap in r²SCAN+rVV10 is usually too narrow, so it needn't be nearer the real one than the gap without."], "structure": {"cell": {"a": 4.757, "b": 6.875, "c": 24.593}, "sites": [["Na", "2a", 0, 0, 0], ["Tl", "4i", 0, 0, 0.1939], ["Tl", "4i", 0, 0, 0.3995], ["I", "2d", 0.5, 0, 0.5], ["I", "4j", 0.5, 0, 0.0881], ["I", "4j", 0.5, 0, 0.2953]], "relaxed_in": "r²SCAN+rVV10", "starting_structure": "a calculated one from the Alexandria database"}, "values": {"filled_shells": {"Tl 6s": {"electrons_per_atom": 2.0, "centre_eV": -4.26, "lower_mark_eV": -5.3, "upper_mark_eV": -0.7}, "Tl 6p": {"electrons_per_atom": 1.0, "centre_eV": null, "lower_mark_eV": null, "upper_mark_eV": -1.3}, "I 5p": {"electrons_per_atom": 5.3, "centre_eV": -1.81, "lower_mark_eV": -3.5, "upper_mark_eV": -0.8}}, "shares_within_0.3_eV_of_the_valence_band_top_percent": {"I 5p": 66, "Tl 6s": 30, "Tl 6p": 4, "the rest": 1}, "shares_within_0.3_eV_of_the_conduction_band_bottom_percent": {"Tl 6p": 80, "I 5p": 4, "the rest": 16}, "shares_of_the_highest_filled_state_percent": {"I 5p": 66, "Tl 6s": 31, "Tl 6p": 2, "the rest": 1}, "shares_of_the_lowest_empty_state_percent": {"Tl 6p": 81, "I 5p": 3, "the rest": 16}}, "ground_state": {"method": "r²SCAN+rVV10", "program": "our DFT code", "energy_above_hull_meV_per_atom": 24, "magnetic_order": "none"}, "notes_on_the_results": {"notes": ["Part of Tl 6p lies far down, among the s bands, which pull its lower mark down to −12.1 eV, and can pull its centre too, which comes out at −3.62 eV, so neither is given as a value."]}, "run_times": {"this_property": ["Our DFT code, r²SCAN+rVV10 single point with density of states (10 atoms, 6×6×6 k-mesh, 12×12×12 k-mesh for the density of states): 65 s on 16 vCPUs (Intel Xeon)."]}}